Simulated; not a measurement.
{"material": "amorphous La₀.₉Hf₀.₁O₁.₁₃N₀.₂₈ on 4H-SiC", "family": "amorphous insulators on GaN and silicon carbide", "design": {"channel": "4H-SiC", "host": "La", "guest": "Hf", "share": 0.1, "nitrogen": 0.2}, "what": "one cell of amorphous La₀.₉Hf₀.₁O₁.₁₃N₀.₂₈", "formula": "Hf4La35N11O44", "method": "Quenched from the melt with the learned potential PET-MAD, which also gave the vibrations, and relaxed with its cell in r²SCAN (our DFT code). The gap with vibrations is from one snapshot, so its difference from the gap at rest is noisy. A gap is at Γ. It passes over one filled level for every 20 anions, and up to as many empty ones that are spread over fewer than ten atoms. The optical permittivity is from r²SCAN in VASP.", "check_against_measurements": {"summary": "Barriers for holes were compared with 18 photoemission values from three groups, mostly of simple oxides on GaN. A change of insulator within one group's values was 0.63 eV off, against 1.03 eV for predicting no change, but among the metal oxides alone it was hardly better than predicting no change. Barriers for electrons failed the same check (1.6 eV off, no better than no change), and oxynitrides, the interface's own dipole and the other properties are unchecked.", "properties": {"barrier for holes": {"bar": "missed, with an error in a change of 0.63 eV, where 0.5 was allowed and predicting no change gives 1.03", "least_change_taken_as_resolved": "0.65 eV"}}, "failed": {"barrier for electrons": "an error in a change of 1.63 eV, against a bar of 0.50 and 1.60 for predicting no change"}}, "known_limit": "Against 12 measured cases on GaN and SiC, ten of this method's conduction edges were within about 0.8 eV, as often high as low. MgO's was about 3 eV too low, and that of an oxide of Al and Ti 1.5 eV too high. So a change in the barrier for electrons between insulators was no better than predicting none.", "caveats": ["By our own rule, a cell is partly crystallised if its cations' strongest Bragg peak is over half a perfect crystal's. Glassy ones have 0.15 to 0.4 of it, and some lie between.", "The hybrid's gaps of these glasses can miss those of real films by about 2 eV either way. Silica's is 9.9 eV against a measured 8.9 (Afanas'ev and Stesmans, 2000), and MgO's barriers on GaN are 2.3 eV for holes and 0.1 for electrons, against a measured 1.2 and 2.8 (Supardan and colleagues, 2019)."], "quench_ps": 14.1, "partly_crystallised": false, "density_g_cm3": 6.32, "optical_permittivity_zz": 4.835, "gap_ev": {"r2scan": 2.687, "hse06": 3.426, "dielectric_dependent_pbe0": 3.838, "dielectric_dependent_pbe0_with_vibrations": 3.657}, "cations": {"Hf": {"anions_around": 5.5, "median_bond_angstrom": 2.122}, "La": {"anions_around": 5.714, "median_bond_angstrom": 2.457}}, "largest_force_left_ev_angstrom": 0.035, "structure_from_learned_potential": {"lattice_angstrom": [[11.847, 0.0, 0.0], [0.0, 11.847, 0.0], [0.0, 0.0, 11.847]], "sites_fractional": [["N", 0.0764, 0.2802, 0.34], ["La", 0.7963, 0.3395, 0.0823], ["La", 0.2515, 0.1034, 0.7287], ["O", 0.1929, 0.0198, 0.9238], ["La", 0.371, 0.826, 0.6287], ["La", 0.269, 0.3099, 0.3713], ["N", 0.2129, 0.9147, 0.7141], ["N", 0.1177, 0.9941, 0.1867], ["O", 0.2284, 0.5036, 0.3231], ["O", 0.4373, 0.0352, 0.6819], ["La", 0.4394, 0.0907, 0.4716], ["O", 0.2278, 0.248, 0.8759], ["La", 0.8012, 0.2056, 0.7275], ["O", 0.8388, 0.3083, 0.5646], ["La", 0.5388, 0.2456, 0.8765], ["La", 0.0221, 0.6259, 0.8746], ["La", 0.6356, 0.696, 0.5856], ["N", 0.7283, 0.1889, 0.1924], ["La", 0.0232, 0.457, 0.2655], ["N", 0.5946, 0.8419, 0.7243], ["La", 0.0308, 0.2126, 0.5232], ["Hf", 0.21, 0.8557, 0.8837], ["O", 0.7336, 0.2947, 0.8925], ["O", 0.8195, 0.4136, 0.281], ["O", 0.3401, 0.8757, 0.0153], ["O", 0.6699, 0.0428, 0.8482], ["O", 0.3581, 0.4289, 0.5094], ["O", 0.908, 0.4662, 0.8001], ["La", 0.799, 0.9492, 0.4671], ["N", 0.8503, 0.735, 0.2389], ["La", 0.42, 0.5903, 0.3957], ["N", 0.5209, 0.4249, 0.7974], ["N", 0.5178, 0.5915, 0.2163], ["O", 0.8016, 0.0013, 0.6565], ["N", 0.0771, 0.3904, 0.5957], ["O", 0.5361, 0.2522, 0.3978], ["O", 0.1862, 0.5103, 0.838], ["O", 0.5614, 0.3546, 0.0584], ["La", 0.5123, 0.2248, 0.1972], ["La", 0.3001, 0.0497, 0.0978], ["La", 0.7393, 0.7224, 0.0698], ["Hf", 0.6083, 0.0078, 0.686], ["O", 0.4384, 0.6336, 0.6088], ["O", 0.8757, 0.1153, 0.4103], ["O", 0.3424, 0.7556, 0.8259], ["La", 0.0585, 0.8262, 0.6313], ["O", 0.4949, 0.1132, 0.0281], ["La", 0.9856, 0.1421, 0.2303], ["La", 0.2458, 0.6439, 0.1438], ["O", 0.5864, 0.7423, 0.4015], ["O", 0.9999, 0.8824, 0.4389], ["O", 0.8299, 0.7322, 0.5052], ["O", 0.6194, 0.0089, 0.51], ["O", 0.706, 0.5287, 0.6607], ["O", 0.9993, 0.5723, 0.4279], ["La", 0.2093, 0.358, 0.0389], ["La", 0.2008, 0.8819, 0.361], ["O", 0.1394, 0.7443, 0.0026], ["N", 0.001, 0.2596, 0.0625], ["O", 0.3807, 0.9092, 0.4505], ["Hf", 0.5241, 0.5204, 0.0653], ["O", 0.0086, 0.1644, 0.7463], ["O", 0.3335, 0.7554, 0.2801], ["O", 0.6034, 0.5061, 0.448], ["La", 0.0077, 0.8471, 0.1156], ["La", 0.0194, 0.1056, 0.9416], ["La", 0.4964, 0.8526, 0.2732], ["O", 0.3099, 0.2585, 0.1767], ["La", 0.5034, 0.835, 0.9162], ["O", 0.2444, 0.1574, 0.5279], ["O", 0.0933, 0.7409, 0.2673], ["O", 0.7127, 0.5297, 0.0758], ["La", 0.829, 0.8844, 0.8256], ["N", 0.8729, 0.9644, 0.0021], ["La", 0.376, 0.5577, 0.8174], ["O", 0.8232, 0.6972, 0.8968], ["La", 0.0787, 0.3573, 0.7853], ["O", 0.555, 0.6437, 0.9448], ["O", 0.6087, 0.867, 0.0945], ["O", 0.2033, 0.75, 0.5226], ["O", 0.3567, 0.5126, 0.0242], ["La", 0.8959, 0.5066, 0.5957], ["La", 0.7075, 0.5066, 0.8486], ["La", 0.539, 0.3934, 0.5969], ["La", 0.7402, 0.2637, 0.3886], ["O", 0.1001, 0.5143, 0.0937], ["Hf", 0.953, 0.7273, 0.3748], ["O", 0.0283, 0.832, 0.8326], ["O", 0.6109, 0.2053, 0.6782], ["O", 0.4259, 0.0443, 0.2646], ["La", 0.6999, 0.5792, 0.3029], ["La", 0.6932, 0.0433, 0.0522], ["O", 0.038, 0.6376, 0.6737], ["La", 0.1802, 0.5476, 0.5391]]}, "structure_after_r2scan": {"lattice_angstrom": [[11.478, 0.041, 0.12], [0.041, 12.327, -0.029], [0.12, -0.029, 11.948]], "sites_fractional": [["N", 0.084, 0.2995, 0.3443], ["La", 0.8023, 0.3307, 0.0763], ["La", 0.2392, 0.0981, 0.7268], ["O", 0.1693, 0.022, 0.9151], ["La", 0.3697, 0.824, 0.6266], ["La", 0.2833, 0.3286, 0.3636], ["N", 0.2052, 0.9146, 0.7056], ["N", 0.122, 0.9946, 0.1945], ["O", 0.2311, 0.5042, 0.2849], ["O", 0.4271, 0.0267, 0.6687], ["La", 0.4344, 0.0893, 0.4697], ["O", 0.2748, 0.2611, 0.875], ["La", 0.7963, 0.2019, 0.73], ["O", 0.8361, 0.3066, 0.5743], ["La", 0.4914, 0.2576, 0.8753], ["La", 0.021, 0.6271, 0.875], ["La", 0.6452, 0.7146, 0.5757], ["N", 0.7287, 0.1929, 0.1888], ["La", 0.026, 0.4682, 0.265], ["N", 0.5762, 0.8352, 0.7088], ["La", 0.0407, 0.2297, 0.527], ["Hf", 0.1986, 0.8619, 0.8737], ["O", 0.7954, 0.197, 0.9257], ["O", 0.8302, 0.4008, 0.2624], ["O", 0.3349, 0.8966, 0.9891], ["O", 0.6438, 0.981, 0.8614], ["O", 0.3548, 0.4456, 0.4966], ["O", 0.8992, 0.4568, 0.8204], ["La", 0.8153, 0.9707, 0.4751], ["N", 0.832, 0.7645, 0.2469], ["La", 0.3978, 0.6045, 0.3789], ["N", 0.5323, 0.4318, 0.7942], ["N", 0.5149, 0.512, 0.2436], ["O", 0.7968, 0.0109, 0.6697], ["N", 0.0766, 0.3978, 0.6133], ["O", 0.5304, 0.2464, 0.3994], ["O", 0.1957, 0.5192, 0.7997], ["O", 0.5754, 0.3522, 0.0406], ["La", 0.5184, 0.2281, 0.1965], ["La", 0.2996, 0.0555, 0.0884], ["La", 0.7336, 0.7319, 0.0783], ["Hf", 0.6003, 0.0, 0.69], ["O", 0.4462, 0.6161, 0.6156], ["O", 0.8899, 0.1318, 0.4146], ["O", 0.3302, 0.7541, 0.8203], ["La", 0.0527, 0.8106, 0.6198], ["O", 0.4891, 0.1289, 0.024], ["La", 0.0038, 0.1571, 0.2394], ["La", 0.2347, 0.6437, 0.1296], ["O", 0.5723, 0.7089, 0.3883], ["O", 0.0126, 0.8848, 0.4322], ["O", 0.8362, 0.7764, 0.5181], ["O", 0.6188, 0.9978, 0.5119], ["O", 0.7104, 0.5656, 0.6723], ["O", 0.9278, 0.5786, 0.4036], ["La", 0.2096, 0.3552, 0.0476], ["La", 0.2029, 0.8768, 0.3498], ["O", 0.1319, 0.7522, 0.0004], ["N", 0.0208, 0.256, 0.0648], ["O", 0.3802, 0.9054, 0.4437], ["Hf", 0.5307, 0.5049, 0.0797], ["O", 0.0267, 0.1773, 0.7453], ["O", 0.3489, 0.7572, 0.2548], ["O", 0.6876, 0.4645, 0.4625], ["La", 0.0043, 0.8604, 0.1201], ["La", 0.9909, 0.1117, 0.943], ["La", 0.5107, 0.8668, 0.2842], ["O", 0.3085, 0.2548, 0.1733], ["La", 0.5029, 0.8354, 0.9139], ["O", 0.2468, 0.1652, 0.5306], ["O", 0.086, 0.7333, 0.2652], ["O", 0.7123, 0.5378, 0.0867], ["La", 0.8269, 0.8763, 0.8263], ["N", 0.8675, 0.95, 0.9996], ["La", 0.3907, 0.5692, 0.8349], ["O", 0.8199, 0.6969, 0.9027], ["La", 0.0799, 0.3584, 0.7977], ["O", 0.5474, 0.6441, 0.9652], ["O", 0.5983, 0.8696, 0.0964], ["O", 0.2097, 0.7311, 0.5208], ["O", 0.3577, 0.5082, 0.0275], ["La", 0.8858, 0.4964, 0.5895], ["La", 0.7087, 0.5288, 0.8549], ["La", 0.5376, 0.438, 0.5951], ["La", 0.742, 0.2767, 0.3893], ["O", 0.0889, 0.5192, 0.0713], ["Hf", 0.9399, 0.7378, 0.3706], ["O", 0.0267, 0.8155, 0.8207], ["O", 0.6019, 0.1743, 0.7226], ["O", 0.433, 0.0454, 0.2596], ["La", 0.7096, 0.5605, 0.3041], ["La", 0.6895, 0.0492, 0.0422], ["O", 0.0205, 0.6329, 0.6706], ["La", 0.2007, 0.5464, 0.6005]]}, "run_times": ["r²SCAN and HSE06 on the channel's crystal in our DFT code (8 atoms): 8 s on 16 vCPUs (Intel Xeon).", "melt, quench and vibrations of the glass with PET-MAD, 6 runs (94 atoms): 772 to 1,903 s each on 4 vCPUs (AMD EPYC, Intel Xeon).", "r²SCAN relaxation of the glass in our DFT code, 6 runs (94 atoms): 177 to 720 s each on 16 vCPUs (AMD EPYC, Intel Xeon).", "levels of the glass in our DFT code, once with HSE06 and twice with dielectric-dependent PBE0, 6 runs (94 atoms): 353 to 561 s each on 16 vCPUs (AMD EPYC, Intel Xeon).", "melt and quench of the insulator on the channel with PET-MAD, 10 runs (268 atoms): 958 to 1,598 s each on 16 vCPUs (AMD EPYC, Intel Xeon).", "r²SCAN relaxation of the stack in our DFT code, 10 runs (364 atoms): 292 to 1,184 s each on 16 vCPUs (AMD EPYC, Intel Xeon)."]}